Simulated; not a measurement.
{"guest": "P", "face": "ScSi(010)", "about": "P on the face and between the atoms under it. That bears on whether it gathers at the face of a growing film of ScSi, or is buried in it. The face was cut from the crystal with a = 3.98, b = 9.87, c = 3.66 Å, with Sc outermost.", "coverage": "1 P atom in the cell, or 1.7 on each nm²", "method": "Plane-wave PAW DFT in VASP 6.6.1, with its usual datasets at 450 eV. rev-vdW-DF2 made the structures, from the proposals of the learned potential PET-MAD. RPBE, BEEF-vdW and r²SCAN+rVV10 are single points on those, with all lengths scaled to each one's own lattice. The face is an ideal one, in a small cell with no other defect, and energies are electronic unless they say otherwise. The slab is Sc24Si24, 12.5 Å thick with its lowest 16 atoms held, in a cell of 0.58 nm² by 26.1 Å. Its k-mesh is 3×3 for structures and 4×4 shifted for energies, which are extrapolated from a Gaussian smearing of 0.2 eV, and have a dipole correction. The slab's runs have no spin, and each state was tested for a magnet from one start in rev-vdW-DF2. Against rev-vdW-DF2's, lengths are +1.2% in RPBE, +0.1% in BEEF-vdW, +0.2% in r²SCAN+rVV10. A depth is measured from the surface that a ball of radius 4 Å traces as it rolls over the film's nuclei. An atom is on the face where that is negative, shallow down to 2.15 Å, and deep from there to 4.3 Å.", "search": "PET-MAD relaxed 92 starts of the atom, on the face and under it, and found 6 minima that leave the other atoms on their sites. DFT relaxed the lowest few of each zone. A zone's state is the lowest that ended there. Any structure in which whole planes of the film had slid was set aside, even if lower, since these values are for the unfaulted film. PET-MAD then tried 36 bands between near minima, and 48 pushes of the atom. A top is the highest saddle that DFT converged on the lowest route that was found between two states, and was followed down on both sides. A route may begin at any site on the face whose depth is less than −0.8 Å, since moves along the face are taken to be easier. A lower state or route may exist, and a hop this near the face needn't have the bulk's barrier.", "known_errors": ["Our check against measurements, mostly quoted ones, had only lone atoms in pure metals, with no halogen and only two on a lattice site. It added the interstitials' zero-point energies. For the deepest H's energy against the enthalpy of solution in the bulk, in 14 cases (H), rev-vdW-DF2 was off by a mean 0.11 eV (24% of their mean size), and by 21% in the changes between them, which met our mark. The first figure is 42% in RPBE, 52% in BEEF-vdW and 23% in r²SCAN+rVV10. For the face's state against the deepest, beside the enthalpy of segregation, in 15 cases (C, S, Si and H), rev-vdW-DF2 was off by a mean 0.29 eV (23% of their mean size), and by 56% in the changes between them, which missed our mark. The first figure is 25% in RPBE, 25% in BEEF-vdW and 30% in r²SCAN+rVV10. Those on a lattice site were off by 0.70 eV (50%) and 0.75 eV (79%), against measurements that we had marked beforehand as weak.", "For the barriers against measured ones, most of which are of diffusion in the bulk and were set beside the inner hop's, in 15 cases (C, H, N and O), rev-vdW-DF2 was off by a mean 0.24 eV (18% of their mean size), and by 34% in the changes between them, which missed our mark. The first figure is 17% in RPBE, 19% in BEEF-vdW and 19% in r²SCAN+rVV10.", "In random samples, the differences between a case's states and tops moved by a mean 0.01 eV (1% of their mean size) and at most 0.10 eV, in 174 cases, with two more k-points each way in rev-vdW-DF2. Lone atoms' formation energies then moved by a mean 0.01 eV (1% of their mean size) and at most 0.14 eV, in 171 cases. The Bader charges' grid wasn't tested.", "Our DFT code, a second code with its own datasets, differed on the energies between states and tops by a mean 0.02 eV (1% of their mean size) and at most 0.14 eV, in 122 cases, and in r²SCAN+rVV10 by a mean 0.02 eV (1% of their mean size) and at most 0.15 eV, in 122 cases. It didn't repeat the formation energies.", "On lattice sites, a larger slab moved those differences in rev-vdW-DF2 by a mean 0.11 eV (13% of their mean size) and at most 0.53 eV, in 18 cases, and the formation energies by a mean 0.09 eV (5% of their mean size) and at most 0.59 eV, in 20 cases.", "Between the atoms, a larger slab moved those differences in rev-vdW-DF2 by a mean 0.08 eV (4% of their mean size) and at most 0.37 eV, in 9 cases, and the formation energies by a mean 0.05 eV (4% of their mean size) and at most 0.20 eV, in 9 cases.", "With three times the starts, on the same potential, 1 of 119 states and 1 of 15 tops were new or over 0.05 eV lower."], "states": {"on the face": {"formation_energy_eV": {"from": "PH3 less 3/2 H2, in the gas", "rev-vdW-DF2": -1.97, "RPBE": -1.58, "BEEF-vdW": -1.87, "r²SCAN+rVV10": -2.01, "range": "0.43 eV, 23% of their mean size", "signs": "agree"}, "in_rev-vdW-DF2": {"depth_Å": -2.15, "height_over_the_clean_face's_outermost_atoms_Å": 1.4, "nearest_neighbours_Å": {"Si": [2.21]}, "bader_charge_e": -1.5, "largest_move_of_a_film_atom_Å": 0.42, "strain_energy_of_the_film_without_its_guests_on_the_structures_mesh_eV": 0.67, "wavenumbers_cm-1": "140 158 342", "it_and_its_neighbours_Å": "P 0.00 0.00 1.40; Si 0.00 0.00 -0.81"}}, "shallow": "No minimum was found that leaves the other atoms on their sites. DFT's starts there ended 2 with one of the film's atoms moved by over 1.5 Å. The lowest structure at that depth, with one of the film's atoms moved by over 1.5 Å, lies +0.81 eV from the state on the face, in rev-vdW-DF2 on the structures' mesh.", "deep": {"formation_energy_eV": {"from": "PH3 less 3/2 H2, in the gas", "rev-vdW-DF2": 0.94, "RPBE": 1.37, "BEEF-vdW": 1.18, "r²SCAN+rVV10": 1.17, "range": "0.43 eV, 37% of their mean size", "signs": "agree"}, "energy_over_that_on_the_face_eV": {"rev-vdW-DF2": 2.9, "RPBE": 2.96, "BEEF-vdW": 3.06, "r²SCAN+rVV10": 3.18, "range": "0.28 eV, 9% of their mean size", "signs": "agree"}, "in_rev-vdW-DF2": {"depth_Å": 3.04, "height_over_the_clean_face's_outermost_atoms_Å": -3.32, "nearest_neighbours_Å": {"Si": [2.33, 2.33], "Sc": [2.38, 2.38, 2.45, 2.45]}, "bader_charge_e": -1.59, "largest_move_of_a_film_atom_Å": 0.28, "strain_energy_of_the_film_without_its_guests_on_the_structures_mesh_eV": 0.93, "wavenumbers_cm-1": "330 338 381", "it_and_its_neighbours_Å": "P 0.00 0.00 -3.32; Si 0.00 -1.85 -1.91; Si 0.00 1.85 -1.91; Sc 2.24 0.00 -2.51; Sc -2.24 0.00 -2.51; Sc 0.00 1.89 -4.88; Sc 0.00 -1.89 -4.88"}}}, "barriers": {"rates": "By transition-state theory for one atom, at kT/h over the highest in free energy of the top and the two states, with no tunnelling or count of equivalent paths. Only that atom vibrates, harmonically and as in rev-vdW-DF2, with modes under 50 cm⁻¹ raised to that. At a top it has the two modes across its own motion.", "°C": [200, 300, 400], "from the face to the deep state": {"route": "PET-MAD's route has 6 saddles, of which DFT tried the highest 1. DFT tried the tops of 3 routes.", "inward": {"barrier_eV": {"rev-vdW-DF2": 3.78, "RPBE": 3.73, "BEEF-vdW": 3.91, "r²SCAN+rVV10": 4.03, "range": "0.30 eV, 8% of their mean size"}, "rev-vdW-DF2_zero_point_change_to_the_top_eV": 0.01, "rev-vdW-DF2_prefactor_at_300_°C_per_s": "1.8e+12", "log10_rate_constant_per_s": {"rev-vdW-DF2": [-28.1, -21.0, -16.1], "RPBE": [-27.5, -20.6, -15.7], "BEEF-vdW": [-29.4, -22.2, -17.1], "r²SCAN+rVV10": [-30.7, -23.2, -18.0], "range": [3.2, 2.6, 2.3]}}, "outward": {"no_single_barrier_or_rate": "On PET-MAD the route passes a minimum 2.8 eV under this state, at a depth of 2.2 Å, from which it has to climb 1.9 eV. If it is that deep, it would hold the atom, and the top's height wouldn't give the time that this way takes.", "top_over_this_state_eV": {"rev-vdW-DF2": 0.88, "RPBE": 0.78, "BEEF-vdW": 0.85, "r²SCAN+rVV10": 0.85, "range": "0.10 eV, 12% of their mean size"}}, "top_in_rev-vdW-DF2": {"depth_Å": 3.29, "height_over_the_clean_face's_outermost_atoms_Å": -3.12, "nearest_neighbours_Å": {"Si": [2.2], "Sc": [2.39, 2.43, 2.43]}, "bader_charge_e": -1.59, "largest_move_of_a_film_atom_Å": 1.39, "strain_energy_of_the_film_without_its_guests_on_the_structures_mesh_eV": 2.85, "wavenumbers_cm-1": "343 397", "it_and_its_neighbours_Å": "P 0.00 0.00 -3.12; Si 0.00 0.71 -1.04; Sc 0.00 1.38 -5.07; Sc -2.23 -0.75 -2.52; Sc 2.23 -0.75 -2.53"}, "minima_on_its_two_sides_in_rev-vdW-DF2": {"outer": {"is": "with one of the film's atoms moved by over 1.5 Å", "depth_Å": 2.11, "eV_against_the_top_on_the_structures_mesh": -3.08}, "inner": {"is": "deep", "depth_Å": 3.03, "eV_against_the_top_on_the_structures_mesh": -0.81}}}}, "doubts": ["Some of these results are doubtful; see the notes after them."], "notes_on_the_results": {"doubts": ["The top before the deep state may be a magnet, as its test with spin gave no usable energy."]}, "run_times": ["rev-vdW-DF2 single points on a crystal at several volumes in VASP (4 atoms): 665 s on 16 vCPUs (AMD EPYC).", "RPBE single points on a crystal at several volumes in VASP (4 atoms): 237 s on 16 vCPUs (AMD EPYC).", "BEEF-vdW single points on a crystal at several volumes in VASP (4 atoms): 801 s on 16 vCPUs (Intel Xeon).", "r²SCAN+rVV10 single points on a crystal at several volumes in VASP (4 atoms): 716 s on 16 vCPUs (Intel Xeon).", "a search with the learned potential PET-MAD, 5 runs (48 to 49 atoms): 3 to 2,175 s each on 16 vCPUs (AMD EPYC, Intel Xeon).", "rev-vdW-DF2 relaxation of a slab in VASP, with the learned potential PET-MAD choosing the steps, 8 runs (48 to 49 atoms): 467 to 806 s each on 16 vCPUs (AMD EPYC, Intel Xeon).", "rev-vdW-DF2 single point on a slab in VASP, with Bader's charges by critic2, 5 runs (48 to 49 atoms): 357 to 533 s each on 16 vCPUs (AMD EPYC, Intel Xeon).", "RPBE, BEEF-vdW and r²SCAN+rVV10 single points on a slab in VASP, 4 runs (48 to 49 atoms): 854 to 2,071 s each on 16 vCPUs (AMD EPYC, Intel Xeon).", "rev-vdW-DF2 test for spin in VASP (48 atoms): 1,075 s on 16 vCPUs (Intel Xeon).", "rev-vdW-DF2 test for spin, force constants of a guest, and single point without it in VASP, 3 runs (49 atoms): 1,920 to 2,768 s each on 16 vCPUs (AMD EPYC, Intel Xeon).", "rev-vdW-DF2 search for a saddle in VASP, with the learned potential PET-MAD choosing the steps, 3 runs (49 atoms): 840 to 1,662 s each on 16 vCPUs (AMD EPYC, Intel Xeon).", "rev-vdW-DF2 relaxations from a saddle's two sides in VASP, with the learned potential PET-MAD choosing the steps (49 atoms): 3,348 s on 16 vCPUs (AMD EPYC).", "rev-vdW-DF2 relaxation of a molecule, and its single points in four functionals, in VASP, 2 runs (2 to 4 atoms): 132 to 197 s each on 16 vCPUs (AMD EPYC)."]}